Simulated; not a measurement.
{"formula": "Ca2SiB2O7", "space_group": "P-42_1m", "property": "point defect", "of": {"defect": "F on O's site", "site": ["O", "4e", 0.3559, 0.8559, 0.7513]}, "method": {"name": "HSE06 supercell at one k-point, with the atoms held where r²SCAN left them after a search in PBEsol, and corrected for its size", "program": "VASP 6.6.1, with our DFT code for the band gap and the permittivities, and pydefect 0.10.1 for the correction"}, "notes": ["Charges from +1 to −1 were calculated, in a supercell of 96 atoms whose images lie 10.0 Å apart. There, at one mean-value k-point, away from Γ, VASP relaxed twelve defect structures with PBEsol, and then, with r²SCAN, the best at each charge that the defect held. A relaxation stops, often at its first step in the second functional, once it is predicted to gain under 4 meV more in the first or 8 meV in the second, and that gain is counted. One that runs out of steps may have up to 50 meV left. The size correction (after Kumagai and Oba) uses a static permittivity of 7.6 to 9.4 by axis. Of three sites it is on the one that is lowest at a charge of +1, by 0.47 and 0.68 eV in PBEsol. Its other charges were started only there, and on another site its levels may differ.", "Only the nearest neighbours are listed, so longer bonds may be left out.", "The remaining notes are on the crystal's structure and ground state.", "The gap in r²SCAN is typically 20 to 30% too narrow, by our tests."], "caution": "Some of these results are doubtful; see the notes after them.", "values": {"host_band_gap_eV": 7.72, "stable_charges": [1, -1], "transition_levels": [{"charges": "+1/-1", "above_valence_band_eV": 6.15, "below_conduction_band_eV": 1.58}]}, "structure": {"cell": {"a": 7.103, "c": 4.806}, "sites": [["Ca", "4e", 0.1604, 0.6604, 0.4895], ["Si", "2a", 0, 0, 0], ["B", "4e", 0.3671, 0.8671, 0.0381], ["O", "2c", 0, 0.5, 0.8413], ["O", "4e", 0.3559, 0.8559, 0.7513], ["O", "8f", 0.0788, 0.1763, 0.813]], "relaxed_in": "r²SCAN", "starting_structure": "a measured one from the Crystallography Open Database"}, "ground_state": {"method": "r²SCAN", "program": "our DFT code", "energy_above_hull_meV_per_atom": 0, "magnetic_order": "none"}, "notes_on_the_results": {"notes": ["VASP then ran HSE06 on three of the defect's structures and on the perfect cell, with the atoms held. Those are the states that were stable in r²SCAN or might become so, and the hybrid hasn't tested any other charge. The valence-band top is the perfect cell's highest level, moved by r²SCAN's step from its k-point to the true top, and the gap of 7.7 eV is HSE06's by our DFT code.", "As the Fermi level rises through the gap, the defect's charge goes from +1 to −1. (+1/−1) lies 6.15 eV above the valence-band top and 1.58 eV below the conduction-band bottom. It takes more than one electron at once (negative U), and there the charge 0 lies 0.53 eV higher.", "Counting from the valence-band top, the study from r²SCAN's energies, in the same gap, has (+1/−1) at 6.07 eV.", "At a charge of +1, it has 1 B at 1.49 Å, where O had 1 B at 1.38 Å. At a charge of −1, it has 3 Ca at 2.13 to 2.31 Å, 1 B at 2.36 Å and 1 O at 2.47 Å, where O had 1 B at 1.38 Å and 2 Ca at 2.33 to 2.46 Å, and lies 0.7 Å off the site.", "HSE06 often makes so wide a gap too narrow, by a few tenths of an eV or, in the widest, by over 2 eV, so levels may lie further from one edge or both than is given, and one just inside the true gap may be missed."], "on_the_method": {"known_error": "Twenty donors' levels were 0.13 eV from measured ones on average, but the eight deeper than 0.1 eV were 0.3 off and the worst 1.2."}}, "run_times": {"this_property": ["Our DFT code, r²SCAN single point (24 atoms, 48 k-points): 16 s on 4 vCPUs (Intel Xeon).", "Our DFT code, HSE06 single point with band energies (24 atoms, 36 k-points, bands at 1 k-point): 24 s on 16 vCPUs (AMD EPYC).", "Our DFT code, r²SCAN single point with band energies (24 atoms, 108 k-points, bands at 4 k-points): 21 s on 4 vCPUs (Intel Xeon).", "Our DFT code, r²SCAN DFPT Γ-point phonons, permittivity and Born charges with their ground state (24 atoms, 48 k-points, further k-points of its own for the field's response): 52 s on 16 vCPUs (AMD EPYC).", "pydefect, finite-size charge corrections, 13 runs: 1 to 2 s each on 4 vCPUs (AMD EPYC), summing to 18 s.", "Its runs, timed or not, include those on the perfect crystal, and the semilocal search for the defect's structures."]}}